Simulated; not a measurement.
{"step": "SiF3I* → SiF2I* + F*", "face": "MnP-type RhSi(011)", "about": "Part of a network of reactions for the thermal atomic layer deposition of RhSi on itself. The slab was cut from the crystal at rev-vdW-DF2's lattice (a = 5.570, b = 3.107, c = 6.393 Å), and is 7.0 Å thick, with its lowest 50% of atoms held and Si outermost. In rev-vdW-DF2 it had the lowest surface energy of 38 endings of 9 low-index faces that aren't polar, each in its smallest cell, at chemical potentials midway between those of the film's equilibria with its two neighbouring solids. In rev-vdW-DF2's tests of this slab with Cl, CO and an adatom, a finer k-mesh than the energies' moved an energy of adsorption by up to 0.02 eV (1.2%), and more held layers by 0.05 eV (3.8%), where the percentages are of those energies' mean size. The film is taken to be this form of the crystal, though it may grow in another, or be amorphous.", "method": "Plane-wave PAW DFT in our DFT code. rev-vdW-DF2 made the structures and vibrations, from starts that learned potentials proposed, and r²SCAN+rVV10, optB88-vdW and RPBE are single points on those structures. optB88-vdW is close kin to rev-vdW-DF2, so their agreement shows little, and RPBE has no dispersion, so it binds large fragments too weakly. A star marks what is adsorbed. Each fragment is alone in its cell on a clean face, where a film that grows is crowded and rough. Energies are electronic, with no zero-point energy unless they say so. The slab is Rh48Si48, with its lowest 48 atoms held, in a cell of 1.58 nm² by 25 Å, with a dipole correction. Its k-mesh is 2×2 shifted for structures and 2×2 shifted for energies, which are extrapolated from a Gaussian smearing of 0.2 eV. Each energy had a search for lower electronic states. rev-vdW-DF2's also tested for a magnet, and the other methods have spin only where it found one. Wavenumbers are with the slab held still, so by the reduced mass the stretch of a bond to one of its atoms is too low, by up to about half where that atom is much the lighter. Reactants and products are each at their lowest found, and apart, from runs that aren't among those timed here. For a metal complex that any cycle doses, a whole silane, H2, O2, O3 and N2O, that is only among the forms in which it lands from the gas. Free molecules and solids were relaxed in rev-vdW-DF2 too, in cells and meshes of their own, and each method has one cutoff for them and the slab. Atoms count as bonded within 1.22 times the sum of their covalent radii plus 0.1 Å, and hollows of different stacking aren't told apart.", "search": "The learned potential PET-MAD began 36 scans and 80 guesses with the bonds half made, and refined the lowest. Another learned potential climbed from 32 copies of the lowest tops. DFT tried 3 of the lowest paths, and a lower one may exist. Moves between sites and conformers are taken to be faster than the step. One calculator jumped between all these structures, which is the likely cause of any warning on its trajectory's energy.", "known_errors": ["Against 15 barriers of small molecules on Ru, Rh, Ir and NiAl, derived from measurements (three are those of functionals that match molecular beams, one of them RPBE), the mean absolute error was 0.41 eV (46% of the mean size) in rev-vdW-DF2, 0.50 (55%) in r²SCAN+rVV10, 0.35 (39%) in optB88-vdW and 0.16 (18%) in RPBE. On average rev-vdW-DF2 put the 7 from the gas 0.56 eV (77%) too low, the 5 splittings on the surface 0.29 eV (31%) too low and the 3 recombinations 0.28 eV (22%) too high. In rev-vdW-DF2, 29 differences between them of over 0.2 eV (0.87 on average) were 58% off, and 86% had the right sign. So rev-vdW-DF2 missed our pass mark (0.2 eV and 25%, with differences under 50% off and 85% right in sign). RPBE met it. Trends between faces are barely tested. No measured case had a halogen, a precursor or a large ligand, or was on Mo or a silicide.", "A random 162 steps were searched again on PET-MAD alone, about three times as hard and from another seed. In rev-vdW-DF2 its top was over 0.1 eV lower (about 14% of a typical barrier) in 24, and that much higher in 11. Only 10 of the lower ones were converged saddles that lead to the products, and those were at most 0.5 eV lower.", "As a test of the program alone, VASP made r²SCAN+rVV10 single points on the same structures for 1099 steps of smaller fragments without spin. Its barriers differed from our DFT code's by a mean 0.004 eV (0.6% of their mean size), and by at most 0.03."], "outcome": "The top is a saddle that was converged on DFT's forces, with a negative curvature along its mode. DFT relaxations from its two sides gave the structures before and after it. Those could stop at 0.05 eV/Å, so either may be a shelf and no true minimum.", "top_above_the_reactants_eV": {"rev-vdW-DF2": 0.64, "r²SCAN+rVV10": 0.67, "optB88-vdW": 0.67, "RPBE": 0.92, "range": "0.28 eV, 39% of their mean size (0.03 eV without RPBE)"}, "top_above_the_free_molecule_eV": {"rev-vdW-DF2": 0.19, "r²SCAN+rVV10": 0.16, "optB88-vdW": 0.15, "RPBE": 1.13, "range": "0.98 eV, 240% of their mean size (0.04 eV without RPBE)", "signs": "agree"}, "reaction_energy_eV": {"rev-vdW-DF2": -1.28, "r²SCAN+rVV10": -1.36, "optB88-vdW": -1.25, "RPBE": -1.04, "range": "0.32 eV, 26% of their mean size (0.11 eV without RPBE)", "signs": "agree"}, "rates": {"about": "By transition-state theory, at kT/h over the highest in free energy of the top and the two sides, with no tunnelling, diffusion or count of equivalent paths. Where two fragments meet, a constant is per site, and is to be multiplied by both coverages. The adsorbate's atoms vibrate harmonically on a rigid slab, with imaginary modes and those under 50 cm⁻¹ raised to that, which understates the entropy of what is loosely bound.", "°C": [200, 300, 400], "forward": {"rev-vdW-DF2_zero_point_change_to_the_top_eV": -0.02, "rev-vdW-DF2_prefactor_over_the_top_at_300_°C_per_s": "1.1e+12", "log10_rate_constant_per_s": {"rev-vdW-DF2": [5.4, 6.6, 7.4], "r²SCAN+rVV10": [5.1, 6.3, 7.2], "optB88-vdW": [5.1, 6.3, 7.2], "RPBE": [2.5, 4.2, 5.4], "range": [2.9, 2.4, 2.0], "range_without_RPBE": [0.3, 0.3, 0.2]}}, "backward": {"rev-vdW-DF2_zero_point_change_to_the_top_eV": 0.01, "rev-vdW-DF2_prefactor_over_the_top_at_300_°C_per_s": "3.9e+12", "log10_rate_constant_per_s": {"rev-vdW-DF2": [-8.0, -4.4, -1.9], "r²SCAN+rVV10": [-9.1, -5.3, -2.7], "optB88-vdW": [-8.0, -4.4, -1.9], "RPBE": [-8.3, -4.7, -2.1], "range": [1.1, 0.9, 0.8], "range_without_RPBE": [1.1, 0.9, 0.8]}}, "from_the_gas": {"about": "Of an ideal gas that is trapped at every collision, and then either leaves or takes this step, on 15 sites a nm².", "collisions_per_site_and_s_at_10_Pa": [5500.0, 5000.0, 4600.0], "log10_chance_per_collision": {"rev-vdW-DF2": [-6.5, -5.9, -5.5], "r²SCAN+rVV10": [-6.2, -5.7, -5.3], "optB88-vdW": [-6.0, -5.6, -5.2], "RPBE": [-16.4, -14.2, -12.5], "range": [10.4, 8.6, 7.3], "range_without_RPBE": [0.5, 0.3, 0.3]}}}, "in_rev-vdW-DF2": {"apart": {"SiF3I*": "I to 1 Rh", "F*": "F to 1 Si", "SiF2I*": "Si to 2 Rh; I to 1 Si"}, "along_the_path": {"before": {"eV_against_the_top_on_the_structures_mesh": -0.57, "parting_Si2–F3_Å": 1.58, "bonded": "no bond to the slab"}, "top": {"eV_against_the_top_on_the_structures_mesh": 0.0, "parting_Si2–F3_Å": 1.65, "bonded": "I to 1 Rh"}, "after": {"eV_against_the_top_on_the_structures_mesh": -2.48, "parting_Si2–F3_Å": 3.72, "bonded": "Si to 2 Rh; F to 1 Si; I to 1 Si"}}, "at_the_top": {"bonds_to_the_slab_Å": {"I5–Rh(s)": [2.86]}, "own_bonds_Å": {"F1–Si2": 1.61, "Si2–F3": 1.65, "Si2–F4": 1.61, "Si2–I5": 2.53}, "bader_charge_e": -0.21, "bader_charges_e": {"F1": -0.84, "Si2": 2.63, "F3": -0.87, "F4": -0.86, "I5": -0.26}, "work_function_eV": {"clean": 4.84, "with_it": 5.06}, "d_band_centre_of_the_bonded_atoms_when_clean_eV": -2.07, "largest_move_of_a_slab_atom_Å": 0.17, "wavenumbers_cm-1": "115i 23 30 42 65 73 148 157 194 266 336 420 684 794 852", "structure_Å": "F1 0.00 0.00 4.09; Si2 -0.05 -0.38 2.53; F3 1.48 0.17 2.21; F4 0.02 -1.99 2.56; I5 -2.46 0.38 2.37; Rh(s) -2.91 0.87 -0.41"}}, "notes": ["SiF3I* is taken as it lands from the gas, with no full bond from its Si to the slab. A form with one may be much lower, and may be the one in which it lands on another face.", "Past the top further bonds part, to give SiF2* + F* + I*, so the path doesn't end at the equation's products, and any backward rate follows only from detailed balance.", "In RPBE the reactant lies above the free molecule at this structure, so that method's rates here mean little."], "run_times": ["a search for a fragment's poses with the learned potential PET-MAD (101 atoms): 769 s on 16 vCPUs (Intel Xeon).", "a search for a step's saddles with the learned potential PET-MAD (101 atoms): 3,380 s on 16 vCPUs (Intel Xeon).", "rev-vdW-DF2 search for a saddle and its ends in our DFT code, with the learned potential PET-MAD choosing the steps (101 atoms): 7,089 s on 16 vCPUs (Intel Xeon).", "rev-vdW-DF2 relaxation of a slab in our DFT code (96 atoms): 34 s on 16 vCPUs (AMD EPYC).", "rev-vdW-DF2 single point on a slab in our DFT code, with a search for lower electronic states, 3 runs (96 to 101 atoms): 30 to 262 s each on 16 vCPUs (AMD EPYC).", "r²SCAN+rVV10 single point on a slab in our DFT code, with a search for lower electronic states, 2 runs (96 to 101 atoms): 138 to 143 s each on 16 vCPUs (AMD EPYC).", "optB88-vdW single point on a slab in our DFT code, with a search for lower electronic states, 2 runs (96 to 101 atoms): 26 to 50 s each on 16 vCPUs (AMD EPYC).", "RPBE single point on a slab in our DFT code, with a search for lower electronic states, 2 runs (96 to 101 atoms): 19 to 56 s each on 16 vCPUs (AMD EPYC, Intel Xeon).", "searches for saddles and their ends with a learned potential, and not DFT (101 atoms): 20 s on one shared H100.", "rev-vdW-DF2 force constants of an adsorbate by finite differences in our DFT code (101 atoms): 2,042 s on 16 vCPUs (Intel Xeon)."]}